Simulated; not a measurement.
{"formula": "La4Te7", "space_group": "P-42m", "property": "orbital make-up of the electronic states", "method": {"name": "r²SCAN+rVV10, with Löwdin's projections of the states", "program": "our DFT code", "known_error": "In our tests on 61 crystals, our DFT code and VASP agreed within 0.05 eV on a centre and 1 point on a share nine times in ten, but another choice of orbitals often changes a share by 10 to 60% of itself, and typically moves a centre by 0.1 eV, or by 0.3 for an early metal's d and 0.7 for a metal's p."}, "notes": ["Our DFT code projects the states on free atoms' orbitals, made orthogonal by Löwdin's method, and our own script averages over energy, so counts and shares are approximate.", "A shell's centre is the mean energy of the middle 80% of its filled states, over all its element's atoms, and its marks are the means around their 10% and 90% points. Its count includes its share of the bonds, so a formally empty shell has one too.", "Energies are from the Fermi level, and states are counted down to −12 eV, or −17 for La 5d, Te 5s and Te 5p. A shell may have gaps between its marks, so its centre is a mean and needn't be a level. Weight in a distant band can pull a mark far out, and the centre too.", "Densities of states are of both spins, and are converged to about 5%, except beside narrow peaks and in dips. Those at the Fermi level are averaged over about 0.1 eV, so beside a steep edge they take in its tail.", "The rest of the states lies in shells that aren't named, such as most elements' outer s, or in no orbital, as between the atoms. Most metals' empty p shells aren't projected on, so their neighbours' counts and shares take in part of that weight.", "The d shell of La is wide enough to take in part of the neighbours' states, so its weight in the filled states and at the Fermi level can be too high.", "The f shell of La is empty in the free atom, so its count is mixed in from other states, and its weight in the filled states and at the Fermi level depends much on the projection.", "These states are calculated without spin–orbit coupling, which would split Te 5p."], "structure": {"cell": {"a": 6.343, "c": 9.176}, "sites": [["La", "4n", 0.2469, 0.2469, 0.272], ["Te", "1a", 0, 0, 0], ["Te", "2e", 0.5, 0, 0], ["Te", "4n", 0.2532, 0.2532, 0.6348]], "relaxed_in": "r²SCAN+rVV10", "starting_structure": "a calculated one, made by putting other elements into a structure from the Materials Project or the Crystallography Open Database and relaxing it with the learned potential PET-OMat"}, "values": {"filled_shells": {"La 5d": {"electrons_per_atom": 2.0, "centre_eV": null, "lower_mark_eV": null, "upper_mark_eV": -1.6}, "La 4f": {"electrons_per_atom": 0.2, "centre_eV": -2.18, "lower_mark_eV": -4.7, "upper_mark_eV": -0.9}, "Te 5s": {"electrons_per_atom": 1.7, "centre_eV": -11.3, "lower_mark_eV": -12.3, "upper_mark_eV": -9.9}, "Te 5p": {"electrons_per_atom": 4.4, "centre_eV": -2.96, "lower_mark_eV": -4.6, "upper_mark_eV": -1.6}}, "states_at_the_fermi_level_per_eV_per_atom": 0.14, "mean_states_per_eV_per_atom_in_ranges_from_the_fermi_level": {"−1.5 to 0 eV": 0.19, "−0.3 to 0 eV": 0.14, "0 to 0.3 eV": 0.16, "0 to 1.5 eV": 0.66}, "shares_at_the_fermi_level_percent": {"Te 5p": 44, "La 5d": 41, "La 4f": 8, "Te 5s": 2, "the rest": 5}, "states_at_the_fermi_level_per_eV_per_atom_of_its_element": {"La 5d": 0.16, "La 4f": 0.032, "Te 5s": 0.005, "Te 5p": 0.1}}, "ground_state": {"method": "r²SCAN+rVV10", "program": "our DFT code", "energy_above_hull_meV_per_atom": 19, "magnetic_order": "none"}, "notes_on_the_results": {"notes": ["Part of La 5d lies far down, among the s bands, which pull its lower mark down to −9.7 eV, and can pull its centre too, which comes out at −3.52 eV, so neither is given as a value.", "Within 1.5 eV of the Fermi level the density of states, per eV and atom and averaged over about 0.1 eV, is highest (4.16) at the upper end of that range. Within 1.5 eV of the Fermi level it is lowest (0.080) at −0.55 eV."]}, "run_times": {"this_property": ["Our DFT code, r²SCAN+rVV10 single point with density of states (11 atoms, 144 k-points, 847-point k-mesh for the density of states): 42 s on 16 vCPUs (AMD EPYC)."]}}